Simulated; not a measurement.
{"formula": "Fr3Sb5O9", "space_group": "P31m", "property": "electric field gradients and quadrupole couplings", "method": {"name": "r²SCAN+rVV10", "program": "dft", "known_error": "In our tests on 74 crystals, 83 quadrupole couplings of various elements lay typically 10% from the measured ones, and within 25% four times in five, though small ones can be far off."}, "notes": ["The gradients are for atoms at rest. Vzz is the tensor's principal value of largest size. A coupling is the size of eQVzz/h, for the isotope's tabulated quadrupole moment Q (Stone, IAEA, INDC(NDS)-0833, 2021). A site's number counts its element's sites in the structure's order.", "Spin–orbit coupling is left out, which can move the gradients at and beside Sb. In our tests it moved some heavy elements' by next to nothing, and Bi's in Bi₂Se₃ by over half.", "We haven't compared a gradient at Fr with measurement, so the known error doesn't cover it.", "The remaining notes are on the crystal's structure and ground state.", "Nearly all the compounds of Fr from which the hull is built are copies of like elements' compounds, so a missing competing phase is likelier than usual.", "The gap in r²SCAN+rVV10 is typically 20 to 30% too narrow, by our tests."], "values": {"sites": {"Fr": {"Vzz_1e21_V_per_m2": 5.52, "asymmetry": 0.38}, "Sb1": {"Vzz_1e21_V_per_m2": -35.8, "asymmetry": 0.0, "Vzz_axis": "along c", "isotope": "121Sb", "quadrupole_coupling_size_MHz": 471, "highest_NQR_line_MHz": 141}, "Sb2": {"Vzz_1e21_V_per_m2": -43.8, "asymmetry": 0.26, "Vzz_axis": "at 32° to its shortest bond (to O)", "isotope": "121Sb", "quadrupole_coupling_size_MHz": 575, "highest_NQR_line_MHz": 170}, "O1": {"Vzz_1e21_V_per_m2": 7.42, "asymmetry": 0.25, "isotope": "17O", "quadrupole_coupling_size_MHz": 4.6, "highest_NQR_line_MHz": 1.36}, "O2": {"Vzz_1e21_V_per_m2": 8.79, "asymmetry": 0.48, "isotope": "17O", "quadrupole_coupling_size_MHz": 5.44, "highest_NQR_line_MHz": 1.57}}}, "structure": {"cell": {"a": 9.034, "c": 6.172}, "sites": [["Fr", "3c", 0.3828, 0, 0], ["Sb", "2b", "1/3", "2/3", 0.4673], ["Sb", "3c", 0.7516, 0, 0.5196], ["O", "3c", 0.6741, 0, 0.2377], ["O", "6d", 0.1872, 0.7212, 0.6455]], "relaxed_in": "r²SCAN+rVV10", "starting_structure": "a guess, made by putting other elements into another crystal's structure, with its cell estimated from like compounds, by learned potentials and a fit to DFT's volumes"}, "ground_state": {"method": "r²SCAN+rVV10", "program": "dft", "energy_above_hull_meV_per_atom": 61, "magnetic_order": "none"}, "notes_on_the_results": {"notes": ["By Löwdin's projections, Sb1's p orbital along the axis of Vzz holds 0.90 electrons, and the two across it 0.57 each on average; Sb2's p orbital along the axis of Vzz holds 0.90 electrons, and the two across it 0.59 each on average. These counts move charge from anions to cations, so they compare only between sites with like neighbours, and to about 0.03 electron. In our tests such counts followed large changes of a gradient, but not always those of about 10%."]}, "run_times": {"this_property": ["r²SCAN+rVV10 single point with electric field gradients (17 atoms, 96 k-points): 87 s on 4 vCPUs (Intel Xeon).", "r²SCAN+rVV10 single point (17 atoms, 96 k-points): 1.7 min on 4 vCPUs (Intel Xeon).", "Together these used 12 vCPU-minutes."]}}